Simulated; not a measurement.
{"formula": "Cu2Au8Ga", "space_group": "C2/m", "property": "orbital make-up of the electronic states", "method": {"name": "r²SCAN, with Löwdin's projections of the states", "program": "our DFT code", "known_error": "In our tests on 61 crystals, our DFT code and VASP agreed within 0.05 eV on a centre and 1 point on a share nine times in ten, but another choice of orbitals often changes a share by 10 to 60% of itself, and typically moves a centre by 0.1 eV, or by 0.3 for an early metal's d and 0.7 for a metal's p."}, "notes": ["Our DFT code projects the states on free atoms' orbitals, made orthogonal by Löwdin's method, and our own script averages over energy, so counts and shares are approximate.", "A shell's centre is the mean energy of the middle 80% of its filled states, over all its element's atoms, and its marks are the means around their 10% and 90% points. Its count includes its share of the bonds, so a formally empty shell has one too.", "Energies are from the Fermi level, and states are counted down to −12 eV, or −17 for Ga 4s and Ga 4p. A shell may have gaps between its marks, so its centre is a mean and needn't be a level. Weight in a distant band can pull a mark far out, and the centre too.", "Densities of states are of both spins, and are converged to about 5%, except beside narrow peaks and in dips. Those at the Fermi level are averaged over about 0.1 eV, so beside a steep edge they take in its tail.", "These states are calculated without spin–orbit coupling, which would split Au 5d."], "caution": "Some of these results are doubtful; see the notes after them.", "values": {"filled_shells": {"Cu 3d": {"electrons_per_atom": 9.8, "centre_eV": -2.37, "lower_mark_eV": -4.3, "upper_mark_eV": -1.7}, "Au 5d": {"electrons_per_atom": 9.7, "centre_eV": -4.59, "lower_mark_eV": -6.5, "upper_mark_eV": -2.5}, "Ga 4s": {"electrons_per_atom": 1.5, "centre_eV": -6.47, "lower_mark_eV": -9.6, "upper_mark_eV": -0.9}, "Ga 4p": {"electrons_per_atom": 2.4, "centre_eV": -4.4, "lower_mark_eV": -7.7, "upper_mark_eV": -0.6}}, "states_at_the_fermi_level_per_eV_per_atom": 0.27, "mean_states_per_eV_per_atom_in_ranges_from_the_fermi_level": {"−1.5 to 0 eV": 0.33, "−0.3 to 0 eV": 0.3, "0 to 0.3 eV": 0.27, "0 to 1.5 eV": 0.26}, "shares_at_the_fermi_level_percent": {"Au 5d": 22, "Ga 4p": 13, "Cu 3d": 8, "Ga 4s": 5, "the rest": 52}, "states_at_the_fermi_level_per_eV_per_atom_of_its_element": {"Cu 3d": 0.11, "Au 5d": 0.079, "Ga 4s": 0.15, "Ga 4p": 0.39}}, "structure": {"cell": {"a": 14.003, "b": 4.178, "c": 6.489, "beta": 108.46}, "sites": [["Cu", "4i", 0.2792, 0, 0.3595], ["Au", "4i", 0.1021, 0, 0.4561], ["Au", "4i", 0.1769, 0, 0.9271], ["Au", "4i", 0.3491, 0, 0.7897], ["Au", "4i", 0.4556, 0, 0.2712], ["Ga", "2a", 0, 0, 0]], "relaxed_in": "r²SCAN", "starting_structure": "a calculated one from the Alexandria database"}, "ground_state": {"method": "r²SCAN", "program": "our DFT code", "energy_above_hull_meV_per_atom": 32, "magnetic_order": "none"}, "notes_on_the_results": {"notes": ["Within 1.5 eV of the Fermi level the density of states, per eV and atom and averaged over about 0.1 eV, is highest (0.46) at the lower end of that range. Within 1.5 eV of the Fermi level it is lowest (0.25) at +0.95 eV.", "The rest of the states lies in shells that aren't named, such as most elements' outer s, or in no orbital, as between the atoms. At the Fermi level it is so large that the named shells are a poor description. Most metals' empty p shells aren't projected on, so their neighbours' counts and shares take in part of that weight."]}, "run_times": {"this_property": ["Our DFT code, r²SCAN single point with density of states (11 atoms, 486 k-points, 3,179-point k-mesh for the density of states): 2.1 min on 16 vCPUs (Intel Xeon)."]}}